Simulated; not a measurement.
{"formula": "V3Pd", "space_group": "Pm-3n", "property": "a calculation that gave no result", "of": {"calculation": "magnetocrystalline anisotropy", "settings": {"functional": "r2SCAN", "self-consistent": false}}, "method": {"name": "magnetocrystalline anisotropy, for the crystal as relaxed in r²SCAN", "program": "dft"}, "notes": ["The remaining notes are on the crystal's structure and ground state.", "r²SCAN can give a metal moments that are too large, or that the real one lacks, and can choose the wrong order."], "caution": "The crystal's structure or ground state is in some doubt; see the notes after the results.", "structure": {"cell": {"a": 4.799}, "sites": [["V", "6c", 0.25, 0, 0.5], ["Pd", "2a", 0, 0, 0]], "relaxed_in": "r²SCAN", "starting_structure": "a measured one from the Crystallography Open Database"}, "ground_state": {"method": "r²SCAN", "program": "dft", "energy_above_hull_meV_per_atom": 4, "magnetic_order": "antiferromagnetic"}, "notes_on_the_results": {"notes": ["The anisotropy is not settled, since the spins' response to spin–orbit coupling comes out unstable. An unstable response may be the method's fault, or the calculated collinear order may be no minimum.", "The remaining notes are on the crystal's structure and ground state.", "Learned potentials relaxed some other structures of this formula and put them higher, and DFT didn't calculate them, so one may still be lower."]}, "run_times": {"this_calculation": ["r²SCAN single point with force-theorem magnetic anisotropy, stopped by an error, 3 runs (8 atoms, 432 k-points, spin-polarised): 56 to 97 s each on 16 vCPUs, summing to 3.7 min."]}}